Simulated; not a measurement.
{"formula": "KTlS", "space_group": "P2_1/m", "property": "Bader charges", "method": {"name": "r²SCAN+rVV10, with Bader's analysis of the density", "program": "our DFT code", "known_error": "In our tests on over 100 crystals, our DFT code's and VASP's mean charges of an element differed by 0.01 e in the median, and by about 0.3 e at most, in perchlorates, where our DFT code's match a calculation with all the electrons."}, "notes": ["A Bader charge is not an oxidation state: in a salt it's usually smaller, and in an alloy it also counts how the atoms share the space.", "Our own script averages the atoms' charges, and gives any maximum of the density on a bond between two like atoms of a non-metal or metalloid to those atoms.", "The values leave out spin–orbit coupling.", "The remaining notes are on the crystal's structure and ground state.", "The gap in r²SCAN+rVV10 is typically 20 to 30% too narrow, by our tests.", "With spin–orbit coupling a gap in r²SCAN+rVV10 is usually too narrow, so it needn't be nearer the real one than the gap without."], "structure": {"cell": {"a": 6.059, "b": 4.469, "c": 7.441, "beta": 114.06}, "sites": [["K", "2e", 0.2156, 0.25, 0.4118], ["Tl", "2e", 0.2165, 0.25, 0.9252], ["S", "2e", 0.6406, 0.25, 0.2654]], "relaxed_in": "r²SCAN+rVV10", "starting_structure": "a calculated one from the Alexandria database"}, "values": {"mean_charges_e": {"K": 0.79, "Tl": 0.38, "S": -1.17}, "mean_basin_volumes_Å3": {"K": 21.7, "Tl": 34.9, "S": 35.3}}, "ground_state": {"method": "r²SCAN+rVV10", "program": "our DFT code", "energy_above_hull_meV_per_atom": 0, "magnetic_order": "none"}, "run_times": {"this_property": ["Our DFT code, r²SCAN+rVV10 single point with Bader charges (6 atoms, 210 k-points): 12 s on 4 vCPUs (Intel Xeon)."]}}